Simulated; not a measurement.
{"formula": "Ag2TeS3", "space_group": "Cc", "property": "relaxed structure and formation energy", "method": {"name": "r²SCAN", "program": "dft", "known_error": "On compounds other than oxides and halides in our tests, it missed measured formation enthalpies by 0.06 eV per atom and volumes by 1.6% on average. Its competing phases and elements may have used one too. Put on one zero, their energies agreed within 0.13 meV per atom in nine of ten, but about one magnetic run in fifty ended in another state."}, "notes": ["The values with spin–orbit coupling rest on a further run, with no atom moved. All the others leave it out.", "The hull is built from a list of measured and predicted phases of these elements, in the same method. Most of those were relaxed by a learned potential and then loosely by DFT, which in a few left the potential's cell as it was.", "In our tests the cohesive energies of 22 transition metals missed by 0.4 eV per atom on average, and a compound carries its elements' errors in proportion.", "A label such as Ag1 counts that element's sites, in the structure's order.", "The formation energy is relative to fcc Ag, trigonal Te and orthorhombic S₈.", "Our list of phases has no other structure of this formula, so none was compared.", "r²SCAN puts Cu's and Ag's filled d levels too high, so such a compound's gap is typically 0.6 to 1.1 eV too narrow, and can close."], "structure": {"cell": {"a": 6.832, "b": 11.562, "c": 7.987, "beta": 115.79}, "sites": [["Ag", "4a", 0, 0.0499, 0], ["Ag", "4a", 0.004, 0.2808, 0.455], ["Te", "4a", 0.0149, 0.3954, 0.9857], ["S", "4a", 0.2308, 0.2287, 0.1007], ["S", "4a", 0.2598, 0.4601, 0.6801], ["S", "4a", 0.281, 0.128, 0.6375]], "relaxed_in": "r²SCAN", "before_relaxation": {"source": "a measured one from the Crystallography Open Database", "space_group": "Cc", "cell": {"a": 6.783, "b": 11.567, "c": 7.693, "beta": 114.44}, "sites": [["Ag", "4a", 0, 0.0627, 0], ["Ag", "4a", 0.0038, 0.2749, 0.4632], ["Te", "4a", 0.0133, 0.4013, 0.994], ["S", "4a", 0.2306, 0.2378, 0.1249], ["S", "4a", 0.2546, 0.4551, 0.6912], ["S", "4a", 0.2763, 0.1199, 0.6497]]}}, "values": {"formation_energy_eV_per_atom": -0.09, "energy_above_hull_meV_per_atom": 0, "cohesive_energy_eV_per_atom": 2.9, "band_gap_eV": 1.58, "gap_is_direct": true, "least_direct_gap_eV": 1.58, "density_g_per_cm3": 5.14, "volume_Å3_per_atom": 23.67, "magnetic_order": "none", "formation_energy_with_spin_orbit_eV_per_atom": -0.083, "band_gap_with_spin_orbit_eV": 1.54, "least_direct_gap_with_spin_orbit_eV": 1.54, "dimensions_of_bonding": 3, "is_polar": true, "nearest_neighbours_Å": {"Te–S": 2.36, "Ag–S": 2.51}, "neighbours": {"Ag1": "4 S at 2.51 to 2.70 Å [AgS₄, with angles of 97 to 134°]", "Ag2": "4 S at 2.54 to 2.80 Å [AgS₄, with angles of 93 to 146°]", "Te": "3 S (1 at 2.36 and 2 at 2.40 Å) [TeS₃ trigonal pyramid]", "S1": "1 Te at 2.36 Å and 2 Ag at 2.51 and 2.60 Å", "S2": "1 Te at 2.40 Å and 3 Ag (1 at 2.58, 1 at 2.61 and 1 at 2.80 Å)", "S3": "1 Te at 2.40 Å and 3 Ag (1 at 2.54, 1 at 2.55 and 1 at 2.70 Å)"}, "shortest_distances_of_other_pairs_Å": {"Ag–Ag": 3.79}, "lowest_mixture_of_other_formulas": [{"formula": "AgS2", "space_group": "Pa-3", "share_of_atoms": 0.667, "formation_energy_eV_per_atom": -0.08, "structure_is_by_analogy": true}, {"formula": "Ag2S", "space_group": "Cmcm", "share_of_atoms": 0.167, "formation_energy_eV_per_atom": -0.125, "structure_is_from": "the Materials Project"}, {"formula": "Te", "share_of_atoms": 0.167}], "energy_above_that_mixture_meV_per_atom": -15}, "measured": ["Measured at an unlisted temperature: a = 6.783 Å, b = 11.567 Å, c = 7.693 Å and β = 114.44° (Monatshefte für Chemie 128, 157, 1997; COD 1509712). The relaxed volume is 3.4% larger. In the measured cell, the relaxed fractional coordinates put every atom within 0.18 Å of its measured place.", "Measured: volume 22.90 Å³/atom (diffraction)."], "notes_on_the_results": {"notes": ["DFT reaches this structure both by itself and after a learned potential has taken the relaxation's first steps. No distortion of lower symmetry was looked for, except any that an order of spins or orbitals brings, so the crystal may be unstable against one.", "Through its 4 S, each Ag shares corners with 7 Ag (Ag–S–Ag 89 to 152°) and 4 Te. Through its 3 S, Te shares corners with 8 Ag.", "No moments survive from a start with parallel spins.", "The band gap is direct, at Γ."]}, "run_times": {"relaxation_and_ground_state": ["r²SCAN single point, 4 runs (12 atoms): from 22 s (3×3×3 k-mesh) to 49 s (135 k-points) on 4 vCPUs (Intel Xeon), summing to 2.6 min.", "r²SCAN relaxation, 2 runs (12 atoms): 18 s (3×3×3 k-mesh, 6 steps) and 27 s (32 k-points, 7 steps) on 4 vCPUs (AMD EPYC).", "r²SCAN single point with band energies (12 atoms, 36 k-points, bands at 78 k-points): 13 s on 16 vCPUs (AMD EPYC).", "r²SCAN single point with band energies (12 atoms, 36 k-points, bands at 5 k-points): 26 s on 4 vCPUs (Intel Xeon).", "r²SCAN+SOC single point with band energies (12 atoms, 3×3×3 k-mesh, bands at 9 k-points): 15 s on 16 vCPUs (AMD EPYC).", "Together these used 23 vCPU-minutes."]}}